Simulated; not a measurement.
{"formula": "AgSbSe", "space_group": "Pnma", "property": "electronic permittivity and Born charges", "method": {"name": "HSE06 perturbation theory, with the ions held, on the structure from r²SCAN+rVV10", "program": "dft", "known_error": "In our tests of HSE06 on 19 crystals without moments, the electronic permittivity was typically 2% from the measured one, and at worst 35% too low."}, "notes": ["The structure's stability wasn't tested in HSE06.", "The remaining notes are on the crystal's structure and ground state.", "The ground state's two gaps alone don't show whether spin–orbit coupling has inverted the bands.", "r²SCAN+rVV10 puts Cu's and Ag's filled d levels too high, so such a compound's gap is typically 0.6 to 1.1 eV too narrow, and can close."], "caution": "Some of these results are doubtful; see the notes after them.", "structure": {"cell": {"a": 12.704, "b": 4.295, "c": 6.351}, "sites": [["Ag", "4c", 0.1727, 0.25, 0.0499], ["Sb", "4c", 0.0175, 0.25, 0.3522], ["Se", "4c", 0.3332, 0.25, 0.3134]], "relaxed_in": "r²SCAN+rVV10", "starting_structure": "a calculated one from the Alexandria database"}, "values": {"electronic_permittivity": null, "refractive_index": null, "principal_refractive_indices": null, "birefringence": null, "reflectance_below_the_gap": null, "electronic_polarisability_Å3_per_formula_unit": null, "electronic_permittivity_tensor": null, "born_charges_e": null}, "ground_state": {"method": "r²SCAN+rVV10", "program": "dft", "energy_above_hull_meV_per_atom": 70, "magnetic_order": "none"}, "notes_on_the_results": {"notes": ["The numbers that follow are only as calculated, and are too unsure to count as results. The response to a field didn't converge with the k-points of our usual mesh, and no finer one was run.", "Electronic permittivity ε∞, with the ions held: 9.42 along a, 9.32 along b and 9.54 along c, with a mean of 9.43. Well below the gap and above the vibrations, the mean gives a refractive index of 3.070, and the birefringence is 0.034.", "Born charges in e, as means over directions: Ag +1.28 (principal values +1.08, +1.26 and +1.49), Sb +0.58 (principal values +0.09, +0.36 and +1.30), Se −1.86 (principal values −2.25, −1.71 and −1.62).", "Where the gap without exact exchange is narrow or closed, as it is here, HSE06's electronic permittivity can be far off.", "Spin–orbit coupling more than halves the gap in r²SCAN+rVV10, so these values, which leave it out, may be far off."]}, "run_times": {"this_property": ["HSE06 single point (12 atoms, 24 k-points): 40 s on 16 vCPUs (Intel Xeon).", "HSE06 DFPT permittivity and Born charges with their ground state (12 atoms, 24 k-points): 22 min on 32 vCPUs (Intel Xeon).", "Together these used 12 vCPU-hours."]}}